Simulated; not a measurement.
{"formula": "MgSc2S4", "space_group": "Fd-3m", "property": "point defect", "of": {"defect": "Mg on Sc's site"}, "method": {"name": "r²SCAN supercell at one k-point, searched from several starting structures in PBEsol, corrected for its size, and set against HSE06's band edges", "program": "VASP 6.6.1, with our DFT code for the band edges and the permittivity, and pydefect 0.10.1 for the correction", "known_error": "This sort of defect wasn't checked systematically, but donors' levels deeper than 0.1 eV were 0.4 eV from measured ones on average, and anion vacancies' 0.6 eV; formation energies were 0.5 eV off for Schottky and Frenkel pairs, nearly all in halides, and a like calculation of neutral oxygen vacancies was 0.8 eV off."}, "notes": ["Charges from +1 to −1 were calculated, in a supercell of 56 atoms whose images lie 10.7 Å apart. There, at one mean-value k-point, away from Γ, VASP relaxed six defect structures with PBEsol, and then, with r²SCAN, the best at each charge that the defect held. A relaxation stops, often at its first step in the second functional, once it is predicted to gain under 4 meV more in the first or 8 meV in the second, and that gain is counted. One that runs out of steps may have up to 50 meV left. The size correction (after Kumagai and Oba) uses a static permittivity of 13.9.", "Only the nearest neighbours are listed, so longer bonds may be left out.", "The remaining notes are on the crystal's structure and ground state.", "The gap in r²SCAN is typically 20 to 30% too narrow, by our tests."], "caution": "Some of these results are doubtful; see the notes after them.", "values": {"stable_charges": null, "transition_levels": null, "formation_energy_with_fermi_level_at_valence_band_top_eV": null, "formation_energy_with_fermi_level_in_mid_gap_eV": null}, "structure": {"origin_choice": 2, "cell": {"a": 10.663}, "sites": [["Mg", "8a", 0.125, 0.125, 0.125], ["Sc", "16d", 0.5, 0.5, 0.5], ["S", "32e", 0.2577, 0.2577, 0.2577]], "relaxed_in": "r²SCAN", "starting_structure": "a measured one from the Crystallography Open Database"}, "ground_state": {"method": "r²SCAN", "program": "our DFT code", "energy_above_hull_meV_per_atom": 0, "magnetic_order": "none"}, "notes_on_the_results": {"notes": ["The band edges are HSE06's, by our DFT code, 2.6 eV apart. Aligned by the mean electrostatic potential, HSE06's valence-band top lies 0.35 eV below r²SCAN's, and its conduction-band bottom 0.27 eV above r²SCAN's, whose gap is 2.01 eV with the supercell's settings. Unless it is said below, a deep level stays put while those edges move, so its depth changes by that edge's shift.", "The defect's levels aren't settled, since at a charge of +1 the whole cell rearranged. Started from the same rearrangement, the perfect supercell gains nothing that matters in PBEsol, so the rearrangement is the defect's own, and reaches too far for this cell.", "The study goes on without counting those runs of the defect, so none of the numbers below is settled. That leaves no calculated state at a charge of +1, though one there may be stable. It may lie far lower, so any formation energy below may be far too high, and any charge beyond those that were calculated is a guess. As the Fermi level rises through the gap, the defect's charge goes from 0 to −1. (0/−1) lies 0.33 eV above the valence-band top and 2.30 eV below the conduction-band bottom: its hole traps itself on a single S (one with 2 Mg and 2 Sc neighbours). That comes from the closed shell's own orbital, counted from the band edge, which avoids the self-interaction that spreads such a carrier. This level moves with that edge, so HSE06's shift is no part of its depth. In our tests a carrier that spreads this far over its neighbours came out 0.2 to 0.3 eV too deep in a cell of the usual size. So this acceptor may really be shallow.", "At a charge of −1, it has 6 S at 2.61 Å, where Sc had 6 S at 2.59 Å. At a charge of 0 the defect has the trapped hole. 52% of its orbital is on one S, with 13% in all on two more S nearby. The first S's 2 bonds to Mg, of 2.42 to 2.62 Å, lengthen by between 0.04 and 0.41 Å, and its 2 bonds to Sc, of 2.56 Å, lengthen by 0.08 Å. The S moves 0.23 Å relative to those neighbours.", "Formation energy, not settled: 0.42 eV with the Fermi level in mid-gap (1.40 eV at the valence-band top and −0.90 eV at the conduction-band bottom), under the conditions of growth that favour the defect most, with chemical potentials, counted from the elements at 0 K, of −3.35 eV for Mg and −5.54 eV for Sc, in equilibrium with elemental S and solid MgS from the Materials Project. Under the conditions that favour it least, it costs 1.10 eV more. Where the energy is below zero, the defect would form until it had moved the Fermi level.", "At a charge of 0 the defect can capture an electron from the conduction-band bottom, which frees 2.30 eV. Its luminescence isn't settled, since its levels aren't, so these numbers are only for information. The atoms then move, by 2.3 amu^½ Å in mass-weighted distance, and give 0.56 eV to phonons, so the emission peaks at 1.73 eV. Of that relaxation, 0.17 eV is the correction for the cell's size, mostly for the ions' polarisation beyond it. The motion and its forces are only those within the cell. By the forces that set off that motion, the phonons' mean energy is 30 meV, and so the Huang–Rhys factor is 19. That makes the band 0.31 eV wide at half its height in the cold, and 0.42 eV at 300 K. The two states' parabolas cross 1.3 eV up, which is the classical barrier to capture without light. Any error in HSE06's gap passes into these energies.", "At a charge of +1 at least one starting structure didn't settle, or rearranged the whole cell, and is left out.", "These further numbers aren't settled. A state at a charge of +1 isn't counted, since the whole cell rearranged. If it is counted, then by r²SCAN's own states, at +1 and −1, without the trapped one, (+1/−1) lies 0.07 eV above the valence-band top."]}, "run_times": {"this_property": ["Our DFT code, r²SCAN single point (14 atoms, 3×3×3 k-mesh): 5 s on 4 vCPUs (AMD EPYC).", "Our DFT code, HSE06 single point (14 atoms, 3×3×3 k-mesh): 14 s on 16 vCPUs (AMD EPYC).", "Our DFT code, r²SCAN single point with band energies (14 atoms, 4×4×4 k-mesh, bands at 4 k-points): 10 s on 4 vCPUs (AMD EPYC).", "Our DFT code, r²SCAN DFPT Γ-point phonons, permittivity and Born charges with their ground state (14 atoms, 4×4×4 k-mesh, further k-points of its own for the field's response): 40 s on 16 vCPUs (AMD EPYC).", "pydefect, finite-size charge corrections, 12 runs: 2 to 3 s each on 4 vCPUs (AMD EPYC), summing to 30 s.", "Its runs, timed or not, include those on the perfect crystal, and any on an element, but not those behind its hull of competing phases."]}}